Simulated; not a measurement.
{"formula": "ScInW2O8", "space_group": "P-3m1", "property": "lattice thermal conductivity", "of": {"temperature_K": 300}, "method": {"name": "harmonic phonons by finite displacements in r²SCAN+U", "program": "Our DFT code for the forces and phonopy 4.13 for the interpolation, with our own scripts for the force constants and sums", "known_error": "In our tests of r²SCAN, 11 of 136 crystals with a measured structure had an imaginary mode, and in 7 crystals whose lowest mode was at 20i to 73i cm⁻¹, VASP's lay within 9 cm⁻¹ of it."}, "notes": ["The values leave out spin–orbit coupling.", "The remaining notes are on the crystal's structure and ground state.", "In our tests on oxides, the gap in r²SCAN with a U missed measured ones by 0.5 eV on average, and was about as often too wide as too narrow."], "caution": "Some of these results are doubtful; see the notes after them.", "values": {"conductivity_W_per_m_K": null}, "structure": {"cell": {"a": 5.839, "c": 7.306}, "sites": [["Sc", "1a", 0, 0, 0], ["In", "1b", 0, 0, 0.5], ["W", "2d", "1/3", "2/3", 0.2492], ["O", "2d", "1/3", "2/3", 0.4872], ["O", "6i", 0.1653, 0.8347, 0.1712]], "relaxed_in": "r²SCAN+U (U = 3 eV on W)", "starting_structure": "a calculated one from the Open Quantum Materials Database"}, "ground_state": {"method": "r²SCAN+U", "program": "our DFT code", "energy_above_hull_meV_per_atom": 103, "magnetic_order": "none"}, "notes_on_the_results": {"notes": ["No conductivity was calculated, since the Boltzmann equation needs every phonon to be real.", "There are imaginary modes at 3 of the 4 wavevectors that were calculated. The lowest calculated mode is 53i cm⁻¹ at M. It has 57% of its kinetic energy on O and 37% on In. O moves furthest. So the crystal would distort at 0 K, unless zero-point motion prevents it. Heat can make such a structure stable, which harmonic phonons can't show."]}, "run_times": {"this_property": ["Our DFT code, r²SCAN+U single point, 13 runs (12 atoms, 4×4×4 k-mesh): 23 to 45 s each on 4 vCPUs (Intel Xeon), summing to 7.5 min.", "Our DFT code, r²SCAN+U single point, 29 runs (24 atoms, 32 k-points): 10 to 31 s each on 16 vCPUs, summing to 10 min.", "Our DFT code, r²SCAN+U DFPT permittivity and Born charges with their ground state (12 atoms, 4×4×4 k-mesh, further k-points of its own for the field's response): 32 s on 16 vCPUs (Intel Xeon).", "phonopy, phonon spectrum and thermal properties from given force constants (12 atoms): 3 s on 4 vCPUs (AMD EPYC).", "phonopy, phonon density of states from given force constants (12 atoms): 2 s on 4 vCPUs (AMD EPYC).", "Together these used 3.4 vCPU-hours."]}}